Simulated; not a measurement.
{"formula": "AgCuZnSiTe4", "space_group": "I-4", "property": "dielectric response", "method": {"name": "r²SCAN perturbation theory for the field, and r²SCAN+rVV10 finite displacements for the vibrations, at 0 K", "program": "dft"}, "notes": ["In our tests on crystals that have gaps under 1.5 eV and no Pb or Bi, the electronic permittivity was up to 40% off.", "Our six compounds of Cu had electronic permittivities 15 to 38% too high.", "The indices and the reflectance, at normal incidence, hold well below the gap and above the vibrations, and the polarisability is by Clausius and Mossotti's relation. A single permittivity is a mean over directions, and the single index and the reflectance follow from the mean electronic permittivity. The principal indices are listed lowest first, and the birefringence is their spread.", "Tensors have x along a and y in the plane of a and b, and a Born tensor is that of the atom at its site's listed position, with a row for each direction of the field.", "The listed frequencies are harmonic, at Γ and transverse, with each degenerate set given once. Stability away from Γ wasn't calculated.", "The static permittivity is for a cell that keeps its shape, so it leaves out any part from a piezoelectric strain.", "The remaining notes are on the crystal's structure and ground state.", "The ground state's two gaps alone don't show whether spin–orbit coupling has inverted the bands.", "r²SCAN+rVV10 puts Cu's and Ag's filled d levels too high, so such a compound's gap is typically 0.6 to 1.1 eV too narrow, and can close.", "With spin–orbit coupling a gap in r²SCAN+rVV10 is usually too narrow, unless the bands are inverted, so it needn't be nearer the real one than the gap without."], "caution": "Some of these results are doubtful; see the notes after them.", "structure": {"cell": {"a": 6.038, "c": 12.176}, "sites": [["Ag", "2a", 0, 0, 0], ["Cu", "2b", 0, 0, 0.5], ["Zn", "2c", 0, 0.5, 0.25], ["Si", "2d", 0, 0.5, 0.75], ["Te", "8g", 0.228, 0.2461, 0.6266]], "relaxed_in": "r²SCAN+rVV10", "starting_structure": "a calculated one from the Open Quantum Materials Database"}, "values": {"static_permittivity": 12.7, "electronic_permittivity": 10.7, "ionic_permittivity": 1.93, "refractive_index": 3.27, "principal_refractive_indices": [3.243, 3.243, 3.334], "birefringence": 0.09, "reflectance_below_the_gap": 0.283, "electronic_polarisability_Å3_per_formula_unit": 40.5, "static_permittivity_tensor": [[12.9, 0, 0], [0, 12.9, 0], [0, 0, 12.1]], "electronic_permittivity_tensor": [[10.5, 0, 0], [0, 10.5, 0], [0, 0, 11.1]], "born_charges_e": [{"site": "Ag", "mean": 0.96, "tensor": [[0.98, -0.13, 0], [0.13, 0.98, 0], [0, 0, 0.93]]}, {"site": "Cu", "mean": 0.79, "tensor": [[0.8, 0.21, 0], [-0.21, 0.8, 0], [0, 0, 0.76]]}, {"site": "Zn", "mean": 2.24, "tensor": [[2.58, 0.06, 0], [-0.06, 2.58, 0], [0, 0, 1.57]]}, {"site": "Si", "mean": 2.31, "tensor": [[2.41, -0.03, 0], [0.03, 2.41, 0], [0, 0, 2.1]]}, {"site": "Te", "mean": -1.57, "tensor": [[-1.73, 0.78, 0], [0.83, -1.66, -0.04], [0.11, -0.04, -1.34]]}], "infrared_active_frequencies_cm-1": [41, 53, 76, 80, 137, 137, 158, 172, 173, 187, 321, 345], "permittivity_that_each_adds": [0.03, 0.01, 0.11, 0.01, 0.09, 0.33, 0.57, 0.2, 0.07, 0.02, 0.36, 0.13], "other_optical_frequencies_cm-1": [131, 137, 150], "highest_polar_longitudinal_frequency_cm-1": 351}, "ground_state": {"method": "r²SCAN+rVV10", "program": "dft", "energy_above_hull_meV_per_atom": 28, "magnetic_order": "none"}, "notes_on_the_results": {"notes": ["The least direct gap is only 0.46 eV in r²SCAN, whose gaps are usually too narrow, so the electronic permittivity and the figures that follow from it may be too large. In our tests r²SCAN's ε∞ was 7% above measurement in GaAs, but 29% in Cu₂O, whose band edge has d states.", "Of the 1.93 that the ions add to the mean permittivity, 0.57 comes from the vibration at 158 cm⁻¹ (kinetic energy 43% Zn, 42% Te and 10% Ag), 0.36 from that at 321 cm⁻¹ (89% Si and 10% Te) and 0.33 from that at 137 cm⁻¹ (36% Ag, 32% Te, 21% Zn and 10% Cu). The lowest vibration that adds 0.1 or more is at 76 cm⁻¹ (55% Te, 24% Cu and 13% Ag), and adds 0.11. The polar vibrations' mean frequency, weighted by what each adds and taken over inverse squares, is 154 cm⁻¹. That leaves out those under 76 cm⁻¹, which together add only 0.03.", "The lowest optical vibration's kinetic energy is 51% Te, 27% Ag and 17% Zn, and the highest one's 88% Si.", "Spin–orbit coupling may invert the bands, and these values, which leave it out, could then be far off."], "on_the_method": {"known_error": "In our tests against measurements, in r²SCAN, electronic permittivities over 5, in transition metals' compounds, were typically 16% too high (12 crystals), and static ones under 20 in those compounds were 13% off (10, mostly measured at room temperature)."}}, "run_times": {"this_property": ["r²SCAN+rVV10 finite-difference Γ-point phonons with their ground state (8 atoms, 200 k-points): 1.8 min on 16 vCPUs (AMD EPYC).", "r²SCAN DFPT permittivity and Born charges with their ground state (8 atoms, 200 k-points, further k-points of its own for the field's response): 10 min on 16 vCPUs (Intel Xeon).", "Together these used 3.2 vCPU-hours."]}}